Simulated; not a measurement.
{"title": "On bare amorphous Al₂O₃, one Al atom takes 1 hfac", "sort": "removal by an acid", "process": "A model of a step in thermal atomic layer etching. Materials and reagents are varied systematically, so this pair needn't be a known or workable etch.", "surface": "bare amorphous Al₂O₃. The reacting atom is one of the top Al atoms, chosen for its low coordination. It starts with 3 O as neighbours.", "notation": "Each energy is that of its equation's right side less the left, so it's negative where energy is released. What isn't in square brackets is a gas. hfac is hexafluoroacetylacetonate.", "series": [{"series": "On oxides, a metal atom takes 1 hfac", "what_changes": "the surface", "here": "bare amorphous Al₂O₃"}, {"series": "On bare amorphous Al₂O₃, one Al atom takes 1 of an anionic ligand", "what_changes": "the ligand", "here": "hfac"}, {"series": "On bare amorphous Al₂O₃, one Al atom takes one hfac after another", "what_changes": "their number", "here": 1}], "method": {"slab": "The slab was cut from a glass that the learned potential PET-MAD-S 1.6 quenched from the melt, and that r²SCAN+rVV10 relaxed to zero stress. Its lower part is held, and carries three split water molecules. That potential placed the water, and annealed the slab, and r²SCAN+rVV10 then chose among several forms. For this record DFT relaxed all but the 52 held atoms of the slab's 99 (Al₃₆H₆O₅₇), in a periodic cell of 10.36 by 10.70 Å at 90° (1.11 nm²) that is 30 Å high.", "dft": "Plane-wave PAW DFT in our DFT code, with a cutoff of 570 eV (around which the plane waves fade out), the Γ point alone, Gaussian smearing of 0.02 eV and a dipole correction. Each gas is one molecule in a box, at the same cutoff. Structures were converged on r²SCAN+rVV10's own forces, to 0.03 eV/Å unless a doubt says otherwise, by our optimiser, in which a learned potential only chooses the next point. Each energy is then a single point with a search for lower electronic states, magnetic ones included. The values in HSE06-D3(BJ), rev-vdW-DF2, RPBE and ωB97M-V are such single points on r²SCAN+rVV10's structures, and not those methods' own minima or saddles. RPBE has no dispersion term, so can put a state that dispersion binds, as it does a large adsorbed molecule, far too high.", "search": "Each changed surface was searched with the potential PET-MAD-S 1.6, learned from r²SCAN without spin, with D3(BJ) added, in 432 relaxations from random starts, short hot dynamics, ligands placed anew, hops of anions and hops of protons. Only forms in which every ligand is whole and bonded to the reacting atom, and no other metal atom has moved by over 1.6 Å, were counted. Those counts include a deeper search, from new starts and with more moves of anions, for the surface with 1 hfac on its Al atom and 1 H on its O atoms. Molecules' shapes and spins were searched with the learned potential OrbMol-v2. DFT relaxed the lowest one or few of each, and its own lowest is given. A lower form may exist."}, "known_errors": ["This sort missed our check against whether acetylacetone etches oxide powders continuously, a little or not at all, which tests only an order. Over 9 cases, the energy of an atom's whole removal from one flat face in r²SCAN+rVV10 put 7 of 20 like pairs (35%) in the measured order, where the mark was 75% and chance gives 50%. So these energies alone don't tell which oxides an acid etches. No other acid was tested. Split afterwards, 4 of 6 pairs of one valence were right, but only 3 of the other 14. The likely reason is that these energies lack the entropy of the gas that is used up, and so favour a metal that takes more ligands.", "A search with twice the effort and another seed led DFT to a form of one of the changed surfaces over 0.1 eV lower in 11 of 46 repeated cases (by up to 1.33 eV). Those repeats were made without any deeper search. On halides, slabs with 1.5 to 2.1 times the atoms changed 12 cases' energies by 0.076 eV on average (2.1% of their mean size), and by at most 0.22. VASP, on the same structures and where it found the same total moments, changed 26 cases' energies by 0.035 eV on average (1.3% of their mean size), and by at most 0.18. A finer k-mesh changed 24 cases' energies by 0.007 eV on average (0.2% of their mean size), and by at most 0.08.", "With two or more ligands on the atom, one search alone can miss a far lower form. ", "Molecules and crystals passed our check of the changes between like cases, against measured or tabulated enthalpies, which include the vibrations that these energies lack. r²SCAN+rVV10's mean errors, with their shares of the enthalpies' mean size, were 0.17 eV (5%) for 19 sublimations of halides, 0.10 eV (9%) for 13 gaseous dimers and adducts, 0.31 eV (33%) for 9 gas reactions that each exchange two to four F for Cl (half of it from InF₃ alone) and 0.33 eV (35%) for 4 reactions that form gaseous acetylacetonates. In the first two groups its values mostly lie above the enthalpies. On r²SCAN+rVV10's structures the four shares were 4, 8, 50 and 52% in HSE06-D3(BJ); 11, 10, 39 and 46% in rev-vdW-DF2; 43, 42, 41 and 53% in RPBE; 4, 5, 35 and 24% in ωB97M-V.", "Energies are electronic ones, extrapolated to no smearing, with no zero-point, thermal or entropy terms and no spin–orbit coupling. They hold for this slab and coverage, and the slab's size wasn't varied for this case.", "These are differences between minima. No barrier was calculated, nor any decomposition of the ligands, and each gas is the one written molecule, though some would condense or form larger ones."], "doubts": ["This is one patch of 1.1 nm² of one glass, whose sites differ from each other and from other patches'."], "values": [{"quantity": "energy to take up the last ligand from its acid", "definition": "[the starting surface] + Hhfac → [the surface with 1 hfac on its Al atom and 1 H on its O atoms]", "eV": {"r²SCAN+rVV10": -3.15, "HSE06-D3(BJ)": -2.91, "rev-vdW-DF2": -2.87, "RPBE": -1.82, "ωB97M-V": -3.14}, "agreement": "The 4 methods with dispersion agree on the sign, and span 0.28 eV, or 9% of r²SCAN+rVV10's value. RPBE, without dispersion, has the same sign as r²SCAN+rVV10."}], "states": {"about": "All of these are r²SCAN+rVV10's, unless a key names another method. An atom's number is its place in the cell, and a bonded neighbour is any atom within about 1.3 times the sum of the covalent radii. A slab's gap and edges are those of the whole thin slab at its k-points, surface states and underside included, so they aren't the material's own. The dipole is the whole cell's, and is positive where its positive end is on top. Numbers differ from state to state. Positions are those of the reacting atom, its ligands and their bonded neighbours, or of the atoms around a vacancy, with the vacuum along +z.", "each": [{"state": "the starting surface", "formula": "Al₃₆H₆O₅₇", "bonded_neighbours_Å": {"Al88": "O71 1.67, O82 1.67, O61 1.76"}, "bonds_that_tie_it_to_the_surface_Å": {"Al88": [1.67, 1.67, 1.76]}, "bader_charges_e": {"Al88": 2.54}, "gap_eV": {"r²SCAN+rVV10": 4.33, "HSE06-D3(BJ)": 5.39}, "band_edges_from_the_vacuum_eV": {"r²SCAN+rVV10": {"highest_filled": -7.2, "lowest_empty": -2.87}, "HSE06-D3(BJ)": {"highest_filled": -8.03, "lowest_empty": -2.64}}, "dipole_e_Å": -0.65, "positions_Å": "O61 0.70 5.59 14.79; O71 -1.60 6.80 16.09; O82 1.18 8.15 15.52; Al88 -0.02 6.99 15.59"}, {"state": "the surface with 1 hfac on its Al atom and 1 H on its O atoms", "formula": "Al₃₆C₅H₈O₅₉F₆", "other_starts_relaxed_by_dft_lie_higher_by_eV": [0.0, 0.31, 0.31], "bonded_neighbours_Å": {"Al88": "O82 1.70, O61 1.75, O71 1.80, O100 1.82", "H114": "O71 0.96"}, "bonds_that_tie_it_to_the_surface_Å": {"Al88": [1.7, 1.75, 1.8]}, "ligands'_bonds_to_metal_atoms_Å": ["hfac: O100–Al88 1.82, O112–Al75 1.82"], "rise_from_its_starting_place_Å": 0.35, "bader_charges_e": {"Al88": 2.59, "O100": -1.35, "O112": -1.33, "sum over the ligands": -0.93}, "gap_eV": {"r²SCAN+rVV10": 2.15, "HSE06-D3(BJ)": 3.31}, "band_edges_from_the_vacuum_eV": {"r²SCAN+rVV10": {"highest_filled": -6.33, "lowest_empty": -4.19}, "HSE06-D3(BJ)": {"highest_filled": -7.16, "lowest_empty": -3.85}}, "dipole_e_Å": -0.03, "positions_Å": "O61 0.64 5.47 14.71; O71 -1.58 6.74 16.12; Al75 -1.08 2.61 15.61; O82 1.17 7.99 15.63; Al88 0.21 6.63 15.95; O100 0.62 5.72 17.47; C101 1.56 5.15 18.08; C102 2.52 6.11 18.81; F103 1.83 7.02 19.49; F104 3.29 6.76 17.91; F105 3.34 5.48 19.66; C106 1.86 3.80 18.10; C107 1.12 2.79 17.48; C108 1.79 1.42 17.31; F109 1.50 0.65 18.37; F110 3.11 1.50 17.20; F111 1.30 0.81 16.22; O112 -0.08 2.86 17.12; H113 2.81 3.51 18.54; H114 -1.95 7.62 16.28"}, {"state": "Hhfac", "formula": "C₅H₂O₂F₆", "bonded_neighbours_Å": {"H1": "O14 1.01"}, "bader_charges_e": {"H1": 0.65, "O14": -1.16}}]}, "run_times": ["r²SCAN+rVV10 relaxation in our DFT code, with the learned potential PET-MAD choosing the steps, 5 runs (99 to 114 atoms): 69 to 189 s each on 16 vCPUs (AMD EPYC, Intel Xeon, Intel Xeon Platinum 8259CL).", "r²SCAN+rVV10 single point in our DFT code, with a search for lower electronic states, 5 runs (99 to 114 atoms): 61 to 134 s each on 16 vCPUs (AMD EPYC, Intel Xeon).", "search for low forms with the learned potential PET-MAD and D3(BJ), 4 runs (101 to 114 atoms): 1,222 to 3,011 s each on 16 vCPUs (AMD EPYC, Intel Xeon).", "search for low forms with the learned potential PET-MAD and D3(BJ), 2 runs (99 atoms): 2,168 to 2,262 s each on 32 vCPUs (AMD EPYC).", "rev-vdW-DF2 single point in our DFT code, with a search for lower electronic states, 2 runs (99 to 114 atoms): 41 to 129 s each on 16 vCPUs (AMD EPYC, Intel Xeon).", "RPBE single point in our DFT code, with a search for lower electronic states, 2 runs (99 to 114 atoms): 36 to 80 s each on 16 vCPUs (AMD EPYC, Intel Xeon).", "HSE06-D3(BJ) single point in our DFT code, with a search for lower electronic states (99 atoms): 18 s on one H200.", "ωB97M-V single point in our DFT code, with a search for lower electronic states (99 atoms): 24 s on one H200.", "HSE06-D3(BJ) single point in our DFT code, with a search for lower electronic states (114 atoms): 145 s on 16 vCPUs (AMD EPYC).", "ωB97M-V single point in our DFT code, with a search for lower electronic states (114 atoms): 785 s on 16 vCPUs (Intel Xeon).", "search for a molecule's low forms with the learned potential OrbMol-v2 (15 atoms): 82 s on 8 vCPUs (AMD EPYC).", "r²SCAN+rVV10 relaxation of a molecule in our DFT code, with the learned potential OrbMol-v2 choosing the steps (15 atoms): 27 s on 16 vCPUs (AMD EPYC).", "r²SCAN+rVV10 single point of a molecule in our DFT code, with a search for lower electronic states (15 atoms): 29 s on 16 vCPUs (AMD EPYC).", "rev-vdW-DF2 single point of a molecule in our DFT code, with a search for lower electronic states (15 atoms): 20 s on 16 vCPUs (AMD EPYC).", "RPBE single point of a molecule in our DFT code, with a search for lower electronic states (15 atoms): 13 s on 16 vCPUs (AMD EPYC).", "HSE06-D3(BJ) single point of a molecule in our DFT code, with a search for lower electronic states (15 atoms): 19 s on one H200.", "ωB97M-V single point of a molecule in our DFT code, with a search for lower electronic states (15 atoms): 22 s on one H200."]}